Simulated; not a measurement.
{"formula": "ZrFeCoGe2", "space_group": "I-4m2", "property": "electric field gradients and quadrupole couplings", "method": {"name": "r²SCAN", "program": "dft", "known_error": "In our tests on 74 crystals, none a known magnet or with a U, 83 quadrupole couplings lay typically 10% from the measured ones, but small ones can be far off, and in four salts with nearly degenerate d orbitals Fe's Mössbauer splittings were mostly 1.6 to 3 times too large."}, "notes": ["The gradients are for atoms at rest. Vzz is the tensor's principal value of largest size. A coupling is the size of eQVzz/h, for the isotope's tabulated quadrupole moment Q (Stone, IAEA, INDC(NDS)-0833, 2021).", "The gradients are those of the magnetic state, whose order, uneven filling of the orbitals or slight distortion can give a site a gradient or an asymmetry that the structure's symmetry forbids. Where it makes a site's atoms differ, the largest is given. An NQR line leaves out the hyperfine field of that order, which would split it.", "The remaining notes are on the crystal's structure and ground state.", "r²SCAN puts the magnetic metals Cr, Fe and Co too low in energy beside many of their compounds, so one that has been made can seem unstable, most of all where that element is among its competing phases.", "r²SCAN can give a metal moments that are too large, or that the real one lacks, and can choose the wrong order."], "caution": "Some of these results are doubtful; see the notes after them.", "values": {"sites": {"Zr": {"Vzz_1e21_V_per_m2": 0.27, "asymmetry": 0.0, "isotope": "91Zr", "quadrupole_coupling_size_MHz": 1.15, "highest_NQR_line_MHz": 0.345}, "Fe": {"Vzz_1e21_V_per_m2": -0.8, "asymmetry": 0.0}, "Co": {"Vzz_1e21_V_per_m2": 6.6, "asymmetry": 0.0, "Vzz_axis": "along c", "isotope": "59Co", "quadrupole_coupling_size_MHz": 67.0, "highest_NQR_line_MHz": 14.4}, "Ge": {"Vzz_1e21_V_per_m2": 5.29, "asymmetry": 0.17, "isotope": "73Ge", "quadrupole_coupling_size_MHz": 25.1, "highest_NQR_line_MHz": 4.17}}}, "structure": {"cell": {"a": 3.764, "c": 10.661}, "sites": [["Zr", "2a", 0, 0, 0], ["Fe", "2c", 0, 0.5, 0.25], ["Co", "2d", 0, 0.5, 0.75], ["Ge", "4e", 0, 0, 0.3873]], "relaxed_in": "r²SCAN", "starting_structure": "a calculated one from the Alexandria database"}, "ground_state": {"method": "r²SCAN", "program": "dft", "energy_above_hull_meV_per_atom": 124, "magnetic_order": "antiferromagnetic"}, "notes_on_the_results": {"notes": ["By Löwdin's projections, Co's d orbitals hold 7.88 electrons, and dxy + dx²−y² − (dxz + dyz)/2 − dz² is +0.17, with z along the axis of Vzz. These counts move charge from anions to cations, so they compare only between sites with like neighbours, and to about 0.03 electron. A positive imbalance makes Vzz more positive, but uneven p orbitals, which aren't counted, often outweigh it.", "At Zr, Fe and Ge, a coarser mesh of k-points may change the gradient by up to a quarter, or by 0.04 × 10²¹ V/m² where it is small."]}, "run_times": {"this_property": ["r²SCAN single point with electric field gradients, 2 runs (10 atoms, spin-polarised): 49 s (1,152 k-points) and 77 s (2,560 k-points) on 16 vCPUs (AMD EPYC).", "r²SCAN single point (10 atoms, 588 k-points, spin-polarised): 90 s on 4 vCPUs (AMD EPYC).", "Together these used 40 vCPU-minutes."]}}